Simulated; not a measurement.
{"formula": "SrLu2O4", "space_group": "Cmcm", "property": "Seebeck coefficient against doping and temperature", "of": {"carriers": "holes"}, "method": {"name": "Boltzmann equation at a constant relaxation time, on r²SCAN's bands with spin–orbit coupling", "program": "The DFT code and BoltzTraP2 26.3.1", "known_error": "In our only tests with gaps over 1 eV in r²SCAN, on three oxides and TiCoSb, whose gaps reach 2.2 eV, it fell short of all 14 measured coefficients, typically by a third. Our checks add no k-points between the lines that a note describes, so a value can occasionally be off by several times what they show, above all where many bands cross near an edge, as in a supercell."}, "notes": ["r²SCAN puts lutetium's filled 4f level too high, which may make the holes too heavy. In our tests on 66 wide-gap oxides of Lu, their conductivity mass in r²SCAN was typically 1.5 times that on HSE06's bands, and in 20 it was over twice that.", "Each mass is that of one parabolic band with as many holes and the same conductivity or Seebeck coefficient.", "The values without an axis are for grains of all orientations side by side.", "While one sign of carrier conducts, the coefficient depends on how the relaxation time changes with energy, and not on its length. The second set of values has scattering in proportion to the density of states, which in doped crystals missed measurements by more, nearly always falling short, and sometimes had the wrong sign.", "Doping only moves the Fermi level in the static crystal's bands, which is crude at 10²¹ per cm³. Phonon drag and polarons are left out, and whether the crystal can be so doped or so heated isn't calculated.", "The remaining notes are on the crystal's structure and ground state.", "The gap in r²SCAN is typically 20 to 30% too narrow, by our tests."], "caution": "Some of these results are doubtful; see the notes after them.", "structure": {"cell": {"a": 3.295, "b": 10.907, "c": 10.968}, "sites": [["Sr", "4c", 0, 0.113, 0.25], ["Lu", "8f", 0, 0.3667, 0.0721], ["O", "4a", 0, 0, 0], ["O", "4c", 0, 0.4487, 0.25], ["O", "8f", 0, 0.2639, 0.6077]], "relaxed_in": "r²SCAN", "starting_structure": "a calculated one from the Materials Project"}, "values": {"net_doping_per_cm3": [1e+18, 1e+19, 1e+20, 1e+21], "seebeck_coefficient_microvolt_per_K": {"300 K": [651, 453, 260, 96], "600 K": [744, 546, 349, 165], "900 K": [800, 601, 404, 213]}, "seebeck_coefficient_with_scattering_by_density_of_states_microvolt_per_K": {"300 K": [586, 389, 199, 49], "600 K": [682, 484, 288, 107], "900 K": [738, 539, 342, 152]}, "seebeck_coefficient_by_axis_microvolt_per_K": {"a": {"300 K": [687, 489, 298, 135], "600 K": [797, 599, 402, 214], "900 K": [850, 652, 454, 260]}, "b": {"300 K": [642, 444, 251, 73], "600 K": [737, 538, 342, 165], "900 K": [816, 618, 421, 239]}, "c": {"300 K": [647, 449, 256, 91], "600 K": [734, 535, 338, 151], "900 K": [781, 583, 385, 192]}}, "conductivity_over_relaxation_time_1e18_per_ohm_m_s": {"300 K": [0.011, 0.11, 1.0, 8.4], "600 K": [0.0079, 0.079, 0.78, 6.8], "900 K": [0.0061, 0.061, 0.61, 5.5]}, "conductivity_over_relaxation_time_by_axis_1e18_per_ohm_m_s": {"a": {"300 K": [0.0037, 0.037, 0.37, 3.9], "600 K": [0.0039, 0.039, 0.39, 4.0], "900 K": [0.0039, 0.039, 0.39, 3.9]}, "b": {"300 K": [0.0036, 0.036, 0.35, 2.5], "600 K": [0.0024, 0.024, 0.24, 1.9], "900 K": [0.0019, 0.019, 0.19, 1.7]}, "c": {"300 K": [0.025, 0.25, 2.4, 19], "600 K": [0.018, 0.17, 1.7, 14], "900 K": [0.013, 0.13, 1.2, 11]}}, "fermi_level_below_the_valence_band_top_eV": {"300 K": [-0.13, -0.07, -0.01, 0.09], "600 K": [-0.33, -0.21, -0.09, 0.05], "900 K": [-0.55, -0.37, -0.19, 0.0]}, "conductivity_mass_in_electron_masses": {"300 K": [2.6, 2.6, 2.7, 3.4], "600 K": [3.5, 3.6, 3.6, 4.1], "900 K": [4.6, 4.6, 4.6, 5.1]}, "seebeck_mass_in_electron_masses": {"300 K": [3.4, 3.4, 3.4, 3.4], "600 K": [3.5, 3.5, 3.5, 3.5], "900 K": [3.6, 3.6, 3.6, 3.6]}, "highest_power_factor_over_relaxation_time_1e10_W_per_m_K2_s": {"300 K": 9.2, "600 K": 19, "900 K": 25}, "doping_at_that_power_factor_per_cm3": {"300 K": 4e+20, "600 K": 1e+21, "900 K": 1e+21}, "seebeck_coefficient_at_that_power_factor_microvolt_per_K": {"300 K": 155, "600 K": 168, "900 K": 213}, "gap_of_these_bands_eV": 3.32}, "ground_state": {"method": "r²SCAN", "program": "dft", "energy_above_hull_meV_per_atom": 33, "magnetic_order": "none"}, "notes_on_the_results": {"notes": ["The bands have a gap of 3.32 eV, against a gap of 3.45 eV without spin–orbit coupling.", "Within 0.3 eV of their top, the valence bands have maxima at Γ (one valley), at Γ (one valley, 0.19 eV lower), at Γ (one valley, 0.25 eV lower) and at Γ (one valley, 0.27 eV lower).", "The sums count the calculated bands' states within 1.2 eV of the band edges, with BoltzTraP2's limit on the Fermi function's argument (fd._FD_XMAX) set to 60. For the second set, our script finds the mean squared velocity at each energy in bins of 0.005 meV, on up to eight randomly shifted k-meshes.", "BoltzTraP2 interpolated the bands from 738 k-points that symmetry leaves distinct, and misses further points near the edges by about 1 meV. The crystal's lattice planes lie up to 11.0 Å apart, so each k-point near a band edge was put on a line of 16 across the zone, at right angles to those planes. As a check, the sums were repeated with lines of half as many, and with a Fourier series that is smoother from one line to the next, each time with other random shifts. That changes the given tables of Seebeck coefficients and conductivities by 3% or less, with a coefficient's size taken as at least 86 μV/K and at most 500.", "The highest power factor is sought among the dopings of 10¹⁷ to 10²¹ per cm³ that give the coefficient the carriers' own sign, and leave the Fermi level within 0.5 eV of the gap. At 900 K it is still rising at one of those limits.", "The remaining notes are on the crystal's structure and ground state.", "The crystal lies 33 meV per atom above another structure of this formula, one from the Materials Project in space group Pnma."]}, "run_times": {"this_property": ["r²SCAN+SOC single point with band energies, 3 runs (14 atoms, 81 k-points): from 19 s (bands at 38 k-points) to 36 s (bands at 103 k-points) on 16 vCPUs (AMD EPYC), summing to 82 s.", "r²SCAN+SOC single point with band energies, 3 runs (14 atoms, 81 k-points): from 1.8 min (bands at 197 k-points) to 2.2 min (bands at 198 k-points) on 16 vCPUs (Intel Xeon), summing to 5.7 min.", "BoltzTraP2, band interpolation and Boltzmann transport, 3 runs (14 atoms, 18 bands): from 22 s (400 irreducible k-points) to 30 s (738 irreducible k-points) on 4 vCPUs (AMD EPYC), summing to 79 s.", "BoltzTraP2, band interpolation and search for valleys (14 atoms, 18 bands, 151 irreducible k-points): 3 s on 4 vCPUs (AMD EPYC).", "Together these used 2.0 vCPU-hours."]}}